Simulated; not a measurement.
{"formula": "Ba3PuZr2O9", "space_group": "P-3m1", "property": "relaxed structure and formation energy", "method": {"name": "r²SCAN", "program": "dft", "known_error": "On compounds of Pa to Cm in our tests, with or without rVV10, it missed over 50 measured formation enthalpies by 0.07 to 0.08 eV per atom and 147 volumes by 2.2% on average."}, "notes": ["A learned potential took the relaxation's first steps, and DFT finished it. No distortion of lower symmetry was looked for, except any that an order of spins or orbitals brings, so the crystal may be unstable against one.", "The values with spin–orbit coupling rest on a further run, with no atom moved and the spins started along c. All the others leave it out. With Pa to Cm we haven't tested the coupling's effect on the formation energy against measurement, and it can differ much between functionals and between programs.", "The hull is built from a list of measured and predicted phases of these elements, in the same method. Most of those were relaxed by a learned potential and then loosely by DFT, which in a few left the potential's cell as it was.", "In our tests the cohesive energies of 22 transition metals missed by 0.4 eV per atom on average, and a compound carries its elements' errors in proportion.", "In our tests the cohesive energies of Th to Cm missed by up to 1 eV per atom.", "The density takes Pu's mass number as 244.", "A label such as Ba1 counts that element's sites, in the structure's order.", "Our list of phases has no other structure of this formula, so none was compared.", "A partly filled 5f shell has several states in r²SCAN, and a calculation can end in one that is up to 0.1 eV per atom above the lowest, with another gap and another ranking of the magnetic orders.", "The moments on plutonium are the spins alone, without the orbital moment, which opposes the spin and is usually as large or larger. The real moments on plutonium, and their order, may be quite different, or they may vanish.", "Plutonium has no stable isotope, so this crystal is radioactive.", "Its gap is called direct or indirect in the zone of the magnetic cell, which is twice as large as the crystal's primitive cell and folds its bands. r²SCAN puts the filled 5f levels of plutonium too high and the empty ones too low, so the real gap may be much wider than r²SCAN's, as it was by 1.5 to 2 eV in our tests of three dioxides.", "r²SCAN can choose the wrong magnetic order, or give one to a crystal that really has none."], "values": {"formation_energy_eV_per_atom": -3.493, "energy_above_hull_meV_per_atom": 17, "cohesive_energy_eV_per_atom": 6.58, "band_gap_eV": 1.33, "gap_is_direct": false, "least_direct_gap_eV": 1.36, "density_g_per_cm3": 6.97, "volume_Å3_per_atom": 15.6, "magnetic_order": "antiferromagnetic", "kind_of_order_is_decided_in_this_method": true, "net_moment_μB_per_formula_unit": 0.0, "formation_energy_with_spin_orbit_eV_per_atom": -3.507, "band_gap_with_spin_orbit_eV": 1.37, "dimensions_of_bonding": 3, "is_polar": false, "nearest_neighbours_Å": {"Zr–O": 2.09, "Pu–O": 2.21, "Ba–O": 2.98}, "neighbours": {"Ba1": "12 O (6 at 3.00 and 6 at 3.01 Å) [BaO₁₂ cuboctahedron]", "Ba2": "12 O (3 at 2.98, 6 at 3.01 and 3 at 3.11 Å) [BaO₁₂ cuboctahedron]", "Pu": "6 O at 2.21 Å [PuO₆ octahedron]", "Zr": "6 O (3 at 2.09 and 3 at 2.11 Å) [ZrO₆ octahedron]", "O1": "2 Zr at 2.11 Å (180° apart) and 4 Ba (2 at 2.98 and 2 at 3.01 Å)", "O2": "1 Zr at 2.09 Å, 1 Pu at 2.21 Å and 4 Ba (1 at 3.00, 2 at 3.01 and 1 at 3.11 Å)"}, "shortest_distances_of_other_pairs_Å": {"Ba–Zr": 3.62, "Ba–Pu": 3.71}, "lowest_mixture_of_other_formulas": [{"formula": "BaZrO3", "space_group": "Pm-3m", "share_of_atoms": 0.667, "formation_energy_eV_per_atom": -3.596, "structure_is_from": "the Materials Project"}, {"formula": "BaPuO3", "space_group": "Pnma", "share_of_atoms": 0.333, "formation_energy_eV_per_atom": -3.34, "structure_is_from": "the Materials Project"}], "energy_above_that_mixture_meV_per_atom": 17}, "structure": {"cell": {"a": 6.029, "c": 7.433}, "sites": [["Ba", "1a", 0, 0, 0], ["Ba", "2d", "1/3", "2/3", 0.3261], ["Pu", "1b", 0, 0, 0.5], ["Zr", "2d", "1/3", "2/3", 0.8385], ["O", "3e", 0.5, 0, 0], ["O", "6i", 0.1704, 0.8296, 0.6758]], "relaxed_in": "r²SCAN", "before_relaxation": {"source": "a calculated one from the Alexandria database", "space_group": "P-3m1", "cell": {"a": 6.091, "c": 7.47}, "sites": [["Ba", "1a", 0, 0, 0], ["Ba", "2d", "1/3", "2/3", 0.3305], ["Pu", "1b", 0, 0, 0.5], ["Zr", "2d", "1/3", "2/3", 0.8378], ["O", "3e", 0.5, 0, 0], ["O", "6i", 0.1701, 0.8299, 0.6723]]}}, "notes_on_the_results": {"notes": ["The lowest orders that were compared lie within 1 meV per magnetic atom of each other, so in this method the crystal would order only below about 10 K, if at all, unless other pairs of spins couple more strongly.", "Through its 12 O, Ba1 shares faces with 6 Ba, 2 Pu and 6 Zr, and corners with 12 Ba. Through its 12 O, Ba2 shares faces with 6 Ba, 3 Pu and 5 Zr, and corners with 12 Ba. Through its 6 O, Pu shares faces with 8 Ba, and corners with 6 Zr. Through its 6 O, Zr shares faces with 8 Ba, and corners with 3 Pu and 3 Zr (Zr–O–Zr 180°).", "The formation energy is relative to bcc Ba, distorted δ-Pu (not its usual form, antiferromagnetic in r²SCAN, unlike the real metal), ω-Zr (lower in r²SCAN than its usual form) and O₂ molecules."]}, "run_times": {"relaxation_and_ground_state": ["The learned potential PET-OMat, first guess at the structure, which DFT may not use (15 atoms): 9 s on 4 vCPUs (Intel Xeon).", "r²SCAN single point, 5 runs (spin-polarised): from 35 s (15 atoms, 36 k-points, light settings) to 5.1 min (15 atoms, 144 k-points) on 4 vCPUs (Intel Xeon), summing to 11 min.", "r²SCAN single point, 3 runs (30 atoms, spin-polarised): from 16 s (18 k-points, light settings) to 2.5 min (72 k-points) on 16 vCPUs, summing to 3.3 min.", "r²SCAN relaxation (15 atoms, 36 k-points, spin-polarised, 8 steps): 1.8 min on 4 vCPUs (Intel Xeon).", "r²SCAN single point with band energies, 3 runs (30 atoms, spin-polarised): from 57 s (18 k-points, bands at 13 k-points) to 3.1 min (72 k-points, bands at 40 k-points) on 16 vCPUs, summing to 5.3 min.", "r²SCAN+SOC single point with band energies (30 atoms, 18 k-points, bands at 13 k-points): 4.6 min on 16 vCPUs (Intel Xeon).", "Together these used 4.3 vCPU-hours."]}}